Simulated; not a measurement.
{"formula": "CoPtSb6", "space_group": "C2/m", "property": "magnetic ground state among collinear orders", "method": {"name": "r²SCAN+rVV10", "program": "dft", "known_error": "On metals of V to Ni other than oxides and halides in our tests, it told rightly whether a magnet has a net moment or is an antiferromagnet in 82 of 96, made strong magnets' net moments 14% too large on average, and gave moments to 13 of 22 that have no magnetic order. Its competing phases and elements may have used any of our builds. Put on one zero, their energies agreed within 0.13 meV per atom in nine of ten, but about one magnetic run in fifty ended in another state."}, "notes": ["The moments are spins alone, and a site's is that within a sphere whose radius is about 0.4 of its atom's shortest bond.", "The values with spin–orbit coupling rest on a further run, with no atom moved and the spins started along c. All the others leave it out.", "The polarisation is averaged over about 0.1 eV.", "Moments that are too large can reverse the polarisation's sign, as they do in iron.", "r²SCAN puts the magnetic metals Cr, Fe and Co too low in energy beside many of their compounds, so one that has been made can seem unstable, most of all where that element is among its competing phases.", "In our tests, without rVV10, r²SCAN made most magnetic metals' net moments too large, a few by over half. A weak moment can be several times too large, and even a large one may not be real."], "caution": "Some of these results are doubtful; see the notes after them.", "values": {"magnetic_order": "ferromagnetic", "kind_of_order_is_decided_in_this_method": true, "net_moment_μB_per_formula_unit": 0.82, "magnetisation_T": 0.048, "site_moments_μB": {"Co": 0.7, "Pt": 0.07}, "spin_polarisation_at_fermi_level_percent": 37, "with_spin_orbit": {"sizes_of_spin_moments_μB": {"Co": 0.65}, "net_spin_moment_μB_per_formula_unit": 0.74}, "without_it_on_the_same_k_points": {"sizes_of_spin_moments_μB": {"Co": 0.65}, "net_spin_moment_μB_per_formula_unit": 0.74}, "list_of_orders": [{"order": "parallel spins", "energy_meV_per_magnetic_atom": 0}, {"order": "spins opposed in all of the Co–Co pairs at 6.54 Å (0.4 μB on Co)", "energy_meV_per_magnetic_atom": 20}, {"order": "spins opposed in half of the Co–Co pairs at 6.54 Å (0.3 μB on Co)", "energy_meV_per_magnetic_atom": 20}, {"order": "spins opposed in half of the Co–Co pairs at 6.54 Å (0.4 μB on Co)", "energy_meV_per_magnetic_atom": 21}]}, "structure": {"cell": {"a": 13.071, "b": 9.245, "c": 9.251, "beta": 134.93}, "sites": [["Co", "4e", 0.25, 0.25, 0], ["Pt", "4f", 0.25, 0.25, 0.5], ["Sb", "4i", 0.1501, 0, 0.3022], ["Sb", "4i", 0.1603, 0, 0.9899], ["Sb", "8j", 0.0091, 0.3385, 0.6644], ["Sb", "8j", 0.1612, 0.3444, 0.1522]], "relaxed_in": "r²SCAN+rVV10", "starting_structure": "a calculated one from the Alexandria database"}, "ground_state": {"method": "r²SCAN+rVV10", "program": "dft", "energy_above_hull_meV_per_atom": 51}, "notes_on_the_results": {"notes": ["By their coarse meshes of k-points, the list's energies can be several meV off.", "This is the lowest state found from ten collinear starts. The list's distances and energies, per Co, are from rougher runs with fewer k-points, on the structure relaxed from parallel spins. With the two compared states relaxed and with the full k-points, the best other state lies 16.4 meV per Co higher. The list leaves out the state without moments, which lies at +26.", "It isn't a half-metal: the minority spin has a gap of 0.27 eV, but the Fermi level lies 0.27 eV above it."]}}